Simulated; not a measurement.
{"material": "Zn(0001) on MgO(001) (rock salt structure)", "family": "metal films on oxides and halides", "design": {"metal": "Zn(0001)", "substrate": "MgO(001)"}, "interface": "Zn(0001) on MgO(001) (rock salt structure)", "metal_structure": "hcp", "model": "A clean film on a clean face, at 0 K. It is strained to a common cell with at least six of its atoms to a layer, and never to a smaller one or a multiple of that, even where the two lattices match, so it usually meets the face at many different sites. The work of adhesion is the work to part them, or twice the metal's surface energy if that is less. The contact angle follows from it by the Young–Dupré equation.", "method": "r²SCAN+rVV10 with PAW at 450 eV, in the DFT code. The learned potential PET-MAD searched for the face's reconstruction and the film's placing, and DFT relaxed the lowest that it found, with the ceramic's lower half held and the film's outer layers rigid. There is no dipole correction. Each material's crystal and surface energy, and an insulator's band edges, were calculated once beforehand, and aren't among this design's timed runs.", "check_against_measurements": {"summary": "The work of adhesion was compared with published wetting, mostly read at second hand (Harding 1970, Ogino 1973, Li 1992, Gladkikh 2015, and others). Nearly all is of liquid drops, whose works were divided by 0.78, the median ratio of the liquids' measured tensions to the calculated surface energies. On 46 pairs, changes were 0.73 J/m² off, against 0.84 for predicting none, but changes of substrate alone were no better than predicting none, and Fe, Co and Ni on silica came out about 1 J/m² too low. So the least change is supported only for a change of metal. A single contact angle, fitted to all pairs, does better, at 0.60. Pairs that reacted in the laboratory were left out, though some are allowed here, such as Ti on MgO. The angle was not scored, and the height and the barrier are unchecked. Three pairs that were found later, on Y₂O₃ and BaTiO₃, were missed by 0.4 to 0.6 J/m², and leave those figures nearly as they are. Only 16 of the listed crystals were compared, so the rest are unchecked, as are films of Sb, Bi and compounds.", "properties": {"work of adhesion": {"bar": "missed, with an error in a change of 0.73 J/m² where at most 0.45 was allowed, and 73% of signs right where 80% were needed", "least_change_taken_as_resolved": "0.8 J/m²"}}, "failed": {"a work of adhesion's change between two substrates": "an error in a change of 0.68 J/m², against a bar of 0.45 and 0.60 for predicting no change"}}, "work_of_adhesion_J_per_m2": 0.58, "work_to_part_J_per_m2": 0.58, "work_to_part_before_sides_relax_J_per_m2": 0.82, "work_to_part_by_PET_MAD_J_per_m2": 0.32, "given_back_as_sides_relax_J_per_m2": {"film": 0.16, "ceramic": 0.07}, "contact_angle_degrees": 89, "metal_surface_energy_J_per_m2": 0.58, "ceramic_surface_energy_mean_of_both_faces_J_per_m2": 1.26, "first_layer_above_highest_ceramic_atom_angstrom": 2.83, "first_layer_to_nearest_ceramic_atom": {"Zn–O": {"least_angstrom": 2.19, "mean_angstrom": 3.19, "film_atoms": 15, "film_atoms_near_the_least": 3, "near_means_within_angstrom": 0.35}, "Zn–Mg": {"least_angstrom": 2.98, "mean_angstrom": 3.22, "film_atoms": 15, "film_atoms_near_the_least": 13, "near_means_within_angstrom": 0.35}}, "in_the_top_angstrom_of_a_cell_of_the_bare_face": "1 O and 1 Mg", "area_angstrom2": 88.0, "film_principal_strains": [0.0137, -0.0246], "angle_as_laid_between_film_shortest_in_plane_bond_and_face_shortest_repeat_degrees": 4.4, "k_mesh": [3, 3, 1], "electron_barrier_with_HSE06_edges_eV": 3.48, "ceramic_HSE06_gap_on_its_mesh_eV": 6.61, "barrier_range_over_the_middle_atoms_eV": 0.29, "barrier_definition": "The bulk's HSE06 conduction edge, lined up on the electrostatic potential at the slab's middle atoms, less the slab's r²SCAN+rVV10 Fermi level. The range is the span of those atoms' line-ups. That span is between single sites of a thin, relaxed slab, and isn't the mean's error. In 173 test designs the innermost atoms alone moved the mean by at most about 0.25 eV.", "bulk_HSE06_and_r2SCAN_edges_seconds_on_16_CPUs": 3, "structure_relaxed_by_PET_MAD": {"cell_angstrom": [[2.966, 8.899, 0.0], [-8.899, 2.966, 0.0], [0.0, 0.0, 27.637]], "elements": ["O", "O", "O", "O", "O", "O", "O", "O", "O", "O", "Mg", "Mg", "Mg", "Mg", "Mg", "Mg", "Mg", "Mg", "Mg", "Mg", "O", "O", "O", "O", "O", "O", "O", "O", "O", "O", "Mg", "Mg", "Mg", "Mg", "Mg", "Mg", "Mg", "Mg", "Mg", "Mg", "O", "O", "O", "O", "O", "O", "O", "O", "O", "O", "Mg", "Mg", "Mg", "Mg", "Mg", "Mg", "Mg", "Mg", "Mg", "Mg", "O", "O", "O", "O", "O", "O", "O", "O", "O", "O", "Mg", "Mg", "Mg", "Mg", "Mg", "Mg", "Mg", "Mg", "Mg", "Mg", "Zn", "Zn", "Zn", "Zn", "Zn", "Zn", "Zn", "Zn", "Zn", "Zn", "Zn", "Zn", "Zn", "Zn", "Zn", "Zn", "Zn", "Zn", "Zn", "Zn", "Zn", "Zn", "Zn", "Zn", "Zn", "Zn", "Zn", "Zn", "Zn", "Zn", "Zn", "Zn", "Zn", "Zn", "Zn", "Zn", "Zn", "Zn", "Zn", "Zn", "Zn", "Zn", "Zn", "Zn", "Zn", "Zn", "Zn", "Zn", "Zn", "Zn", "Zn", "Zn", "Zn", "Zn", "Zn", "Zn", "Zn", "Zn", "Zn", "Zn"], "positions_angstrom": [[-4.45, 4.45, 5.5], [-4.45, 7.416, 5.5], [-4.45, 10.383, 5.5], [-1.483, 4.45, 5.5], [-1.483, 7.416, 5.5], [-4.45, 1.483, 5.5], [-7.416, 4.45, 5.5], [1.483, 4.45, 5.5], [1.483, 7.416, 5.5], [-1.483, 1.483, 5.5], [-5.933, 2.966, 5.54], [-5.933, 5.933, 5.54], [-5.933, 8.899, 5.54], [-2.966, 2.966, 5.54], [-2.966, 5.933, 5.54], [-2.966, 8.899, 5.54], [2.966, 8.899, 5.54], [0.0, 2.966, 5.54], [0.0, 5.933, 5.54], [0.0, 8.899, 5.54], [-5.933, 2.966, 7.622], [-5.933, 5.933, 7.622], [-5.933, 8.899, 7.622], [-2.966, 2.966, 7.622], [-2.966, 5.933, 7.622], [-2.966, 8.899, 7.622], [0.0, 0.0, 7.622], [0.0, 2.966, 7.622], [0.0, 5.933, 7.622], [0.0, 8.899, 7.622], [-4.45, 4.45, 7.622], [-4.45, 7.416, 7.622], [-4.45, 10.383, 7.622], [-1.483, 4.45, 7.622], [-1.483, 7.416, 7.622], [-4.45, 1.483, 7.622], [-7.416, 4.45, 7.622], [1.483, 4.45, 7.622], [1.483, 7.416, 7.622], [-1.483, 1.483, 7.622], [-4.454, 4.46, 9.721], [-4.459, 7.42, 9.73], [-4.457, 10.383, 9.73], [-1.482, 4.446, 9.71], [-1.482, 7.417, 9.709], [-4.448, 1.488, 9.71], [-7.414, 4.451, 9.732], [1.495, 4.451, 9.731], [1.497, 7.413, 9.731], [-1.475, 1.474, 9.721], [-5.926, 2.973, 9.729], [-5.931, 5.934, 9.734], [-5.932, 8.901, 9.73], [-2.964, 2.966, 9.729], [-2.963, 5.93, 9.727], [-2.958, 8.9, 9.724], [0.0, 0.0, 9.734], [-0.005, 2.962, 9.73], [-0.005, 5.934, 9.725], [0.001, 8.903, 9.728], [-5.921, 2.978, 11.809], [-5.933, 5.95, 11.889], [-5.927, 8.901, 11.895], [-2.962, 2.966, 11.813], [-2.961, 5.93, 11.808], [-2.953, 8.902, 11.802], [0.01, -0.013, 11.886], [-0.004, 2.959, 11.809], [-0.005, 5.933, 11.802], [0.003, 8.903, 11.809], [-4.432, 4.432, 11.861], [-4.409, 7.408, 11.848], [-4.403, 10.389, 11.842], [-1.487, 4.454, 11.846], [-1.479, 7.416, 11.844], [-4.438, 1.479, 11.844], [-7.414, 4.45, 11.865], [1.442, 4.447, 11.845], [1.45, 7.427, 11.855], [-1.493, 1.5, 11.864], [3.882, 16.215, 15.05], [1.05, 9.907, 15.103], [-1.338, 8.7, 14.973], [1.241, 12.497, 15.052], [-1.146, 11.257, 15.026], [-3.61, 10.095, 14.959], [1.458, 15.049, 14.98], [-0.97, 13.845, 15.071], [-3.333, 12.648, 14.898], [-5.762, 11.527, 14.334], [-0.821, 16.427, 15.002], [-3.085, 15.157, 14.304], [3.41, 11.076, 14.921], [-2.947, 17.793, 14.163], [3.705, 13.634, 14.991], [1.723, 8.545, 17.365], [1.917, 11.123, 17.406], [-0.497, 9.924, 17.429], [2.11, 13.696, 17.436], [-0.29, 12.498, 17.405], [-2.692, 11.313, 17.329], [2.286, 16.259, 17.431], [-0.099, 15.078, 17.333], [-2.478, 13.886, 17.416], [-4.836, 12.696, 17.309], [0.079, 17.646, 17.294], [-2.281, 16.452, 17.421], [-4.599, 15.279, 17.3], [-5.051, 10.124, 17.408], [4.501, 14.878, 17.306], [3.799, 16.2, 19.767], [1.03, 9.872, 19.767], [-1.343, 8.685, 19.767], [1.228, 12.442, 19.767], [-1.145, 11.256, 19.767], [-3.519, 10.069, 19.767], [1.426, 15.013, 19.767], [-0.948, 13.827, 19.767], [-3.321, 12.64, 19.767], [-5.694, 11.454, 19.767], [-0.75, 16.398, 19.767], [-3.123, 15.211, 19.767], [3.403, 11.058, 19.767], [-2.925, 17.782, 19.767], [3.601, 13.629, 19.767], [1.689, 8.553, 22.137], [1.887, 11.124, 22.137], [-0.486, 9.937, 22.137], [2.085, 13.695, 22.137], [-0.288, 12.508, 22.137], [-2.662, 11.322, 22.137], [2.282, 16.266, 22.137], [-0.091, 15.079, 22.137], [-2.464, 13.893, 22.137], [-4.837, 12.706, 22.137], [0.107, 17.65, 22.137], [-2.266, 16.464, 22.137], [-4.639, 15.277, 22.137], [-5.035, 10.135, 22.137], [4.458, 14.882, 22.137]]}, "structure_relaxed_by_DFT": {"cell_angstrom": [[2.966, 8.899, 0.0], [-8.899, 2.966, 0.0], [0.0, 0.0, 27.637]], "elements": ["O", "O", "O", "O", "O", "O", "O", "O", "O", "O", "Mg", "Mg", "Mg", "Mg", "Mg", "Mg", "Mg", "Mg", "Mg", "Mg", "O", "O", "O", "O", "O", "O", "O", "O", "O", "O", "Mg", "Mg", "Mg", "Mg", "Mg", "Mg", "Mg", "Mg", "Mg", "Mg", "O", "O", "O", "O", "O", "O", "O", "O", "O", "O", "Mg", "Mg", "Mg", "Mg", "Mg", "Mg", "Mg", "Mg", "Mg", "Mg", "O", "O", "O", "O", "O", "O", "O", "O", "O", "O", "Mg", "Mg", "Mg", "Mg", "Mg", "Mg", "Mg", "Mg", "Mg", "Mg", "Zn", "Zn", "Zn", "Zn", "Zn", "Zn", "Zn", "Zn", "Zn", "Zn", "Zn", "Zn", "Zn", "Zn", "Zn", "Zn", "Zn", "Zn", "Zn", "Zn", "Zn", "Zn", "Zn", "Zn", "Zn", "Zn", "Zn", "Zn", "Zn", "Zn", "Zn", "Zn", "Zn", "Zn", "Zn", "Zn", "Zn", "Zn", "Zn", "Zn", "Zn", "Zn", "Zn", "Zn", "Zn", "Zn", "Zn", "Zn", "Zn", "Zn", "Zn", "Zn", "Zn", "Zn", "Zn", "Zn", "Zn", "Zn", "Zn", "Zn"], "positions_angstrom": [[-4.45, 4.45, 5.5], [-4.45, 7.416, 5.5], [-4.45, 10.383, 5.5], [-1.483, 4.45, 5.5], [-1.483, 7.416, 5.5], [-4.45, 1.483, 5.5], [-7.416, 4.45, 5.5], [1.483, 4.45, 5.5], [1.483, 7.416, 5.5], [-1.483, 1.483, 5.5], [-5.933, 2.966, 5.54], [-5.933, 5.933, 5.54], [-5.933, 8.899, 5.54], [-2.966, 2.966, 5.54], [-2.966, 5.933, 5.54], [-2.966, 8.899, 5.54], [2.966, 8.899, 5.54], [0.0, 2.966, 5.54], [0.0, 5.933, 5.54], [0.0, 8.899, 5.54], [-5.933, 2.966, 7.622], [-5.933, 5.933, 7.622], [-5.933, 8.899, 7.622], [-2.966, 2.966, 7.622], [-2.966, 5.933, 7.622], [-2.966, 8.899, 7.622], [0.0, 0.0, 7.622], [0.0, 2.966, 7.622], [0.0, 5.933, 7.622], [0.0, 8.899, 7.622], [-4.45, 4.45, 7.622], [-4.45, 7.416, 7.622], [-4.45, 10.383, 7.622], [-1.483, 4.45, 7.622], [-1.483, 7.416, 7.622], [-4.45, 1.483, 7.622], [-7.416, 4.45, 7.622], [1.483, 4.45, 7.622], [1.483, 7.416, 7.622], [-1.483, 1.483, 7.622], [-4.462, 4.465, 9.729], [-4.467, 7.42, 9.737], [-4.464, 10.384, 9.736], [-1.482, 4.444, 9.711], [-1.483, 7.416, 9.709], [-4.45, 1.489, 9.711], [-7.416, 4.45, 9.744], [1.498, 4.448, 9.737], [1.502, 7.413, 9.74], [-1.47, 1.467, 9.73], [-5.923, 2.972, 9.725], [-5.932, 5.935, 9.72], [-5.933, 8.899, 9.722], [-2.966, 2.966, 9.724], [-2.962, 5.928, 9.722], [-2.954, 8.899, 9.716], [-0.001, -0.002, 9.72], [-0.009, 2.962, 9.726], [-0.011, 5.933, 9.718], [-0.003, 8.903, 9.724], [-5.929, 2.981, 11.806], [-5.94, 5.959, 11.95], [-5.931, 8.899, 11.922], [-2.966, 2.966, 11.807], [-2.968, 5.929, 11.801], [-2.958, 8.901, 11.794], [0.012, -0.026, 11.956], [-0.003, 2.952, 11.808], [-0.008, 5.931, 11.796], [0.002, 8.902, 11.804], [-4.423, 4.424, 11.841], [-4.392, 7.41, 11.819], [-4.383, 10.378, 11.81], [-1.493, 4.455, 11.83], [-1.483, 7.416, 11.826], [-4.438, 1.478, 11.827], [-7.415, 4.451, 11.837], [1.419, 4.453, 11.816], [1.427, 7.421, 11.827], [-1.509, 1.509, 11.845], [3.886, 16.211, 14.994], [1.044, 9.888, 15.03], [-1.351, 8.695, 14.923], [1.234, 12.482, 14.981], [-1.153, 11.257, 14.967], [-3.622, 10.091, 14.911], [1.446, 15.039, 14.931], [-0.967, 13.847, 15.006], [-3.343, 12.635, 14.849], [-5.767, 11.564, 14.167], [-0.821, 16.42, 14.959], [-3.075, 15.132, 14.174], [3.418, 11.095, 14.876], [-2.934, 17.796, 14.11], [3.713, 13.643, 14.944], [1.712, 8.546, 17.322], [1.911, 11.123, 17.342], [-0.498, 9.922, 17.355], [2.104, 13.701, 17.35], [-0.294, 12.492, 17.342], [-2.696, 11.32, 17.286], [2.281, 16.262, 17.345], [-0.106, 15.071, 17.304], [-2.482, 13.894, 17.337], [-4.842, 12.694, 17.288], [0.076, 17.646, 17.276], [-2.286, 16.456, 17.348], [-4.617, 15.272, 17.281], [-5.058, 10.123, 17.342], [4.487, 14.876, 17.291], [3.798, 16.202, 19.709], [1.029, 9.873, 19.709], [-1.344, 8.687, 19.709], [1.227, 12.444, 19.709], [-1.146, 11.258, 19.709], [-3.52, 10.071, 19.709], [1.425, 15.015, 19.709], [-0.949, 13.829, 19.709], [-3.322, 12.642, 19.709], [-5.695, 11.455, 19.709], [-0.751, 16.4, 19.709], [-3.124, 15.213, 19.709], [3.402, 11.06, 19.709], [-2.926, 17.784, 19.709], [3.6, 13.631, 19.709], [1.688, 8.555, 22.08], [1.886, 11.126, 22.08], [-0.487, 9.939, 22.08], [2.084, 13.697, 22.08], [-0.289, 12.51, 22.08], [-2.663, 11.324, 22.08], [2.282, 16.268, 22.08], [-0.092, 15.081, 22.08], [-2.465, 13.894, 22.08], [-4.838, 12.708, 22.08], [0.106, 17.652, 22.08], [-2.267, 16.465, 22.08], [-4.64, 15.279, 22.08], [-5.036, 10.137, 22.08], [4.457, 14.883, 22.08]]}, "run_times": ["search of a film's placings with PET-MAD (140 atoms): 127 s on 16 vCPUs (AMD EPYC).", "r²SCAN+rVV10 relaxation of a slab, 5 runs (60 to 140 atoms): 41 to 398 s each on 16 vCPUs (AMD EPYC, Intel Xeon).", "r²SCAN+rVV10 levels of a slab (140 atoms): 79 s on 16 vCPUs (AMD EPYC)."]}